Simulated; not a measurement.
{"formula": "MnNpI6", "space_group": "P-31m", "property": "magnetic ground state among collinear orders", "method": {"name": "r²SCAN+U+rVV10 (U = 1.7 eV on Mn)", "program": "dft", "known_error": "On oxides and halides with a U in our tests, it told rightly whether a magnet has a net moment or is an antiferromagnet in 158 of 184, missed measured ordered moments by 0.3 μB on average, and gave an order to 10 of 11 that really have none."}, "notes": ["The moments are spins alone, and a site's is that within a sphere whose radius is about 0.4 of its atom's shortest bond.", "The values with spin–orbit coupling rest on a further run, with no atom moved and the spins started along c. All the others leave it out. A small change in an actinide's spin doesn't show that the coupling matters little.", "A partly filled 5f shell has several states in r²SCAN, and a calculation can end in one that is up to 0.1 eV per atom above the lowest, with another gap and another ranking of the magnetic orders.", "The moments on neptunium are the spins alone, without the orbital moment, which opposes the spin and is usually as large or larger. The real moments on neptunium, and their order, may be quite different, or they may vanish.", "The fillings of the 5f orbitals in these states weren't compared, so some of the difference between them may not be a coupling of the spins.", "r²SCAN puts the filled 5f levels of neptunium too high and the empty ones too low, so the real gap may be much wider than r²SCAN's, as it was by 1.5 to 2 eV in our tests of three dioxides."], "caution": "Some of these results are doubtful; see the notes after them.", "structure": {"cell": {"a": 7.258, "c": 7.128}, "sites": [["Mn", "1a", 0, 0, 0], ["Np", "1b", 0, 0, 0.5], ["I", "6k", 0.3252, 0, 0.2418]], "relaxed_in": "r²SCAN+U+rVV10 (U = 1.7 eV on Mn)", "starting_structure": "a calculated one from the Alexandria database"}, "values": {"magnetic_order": "antiferromagnetic", "kind_of_order_is_decided_in_this_method": true, "net_moment_μB_per_formula_unit": 0.0, "site_moments_μB": {"Mn": [4.6, -4.6], "Np": [3.18, -3.18]}, "with_spin_orbit": {"sizes_of_spin_moments_μB": {"Mn": 4.6, "Np": 3.02}}, "without_it_on_the_same_k_points": {"sizes_of_spin_moments_μB": {"Mn": 4.6, "Np": 3.18}}, "list_of_orders": [{"order": "the ground state's order (spins opposed in none of the Mn–Np pairs at 3.56 Å, half of the Mn–Mn pairs at 7.25 Å and all at 7.29 Å)", "energy_meV_per_magnetic_atom": -80}, {"order": "spins opposed in all of the Mn–Np pairs at 3.56 Å, half of the Mn–Mn pairs at 7.25 Å and all at 7.29 Å", "energy_meV_per_magnetic_atom": -72}, {"order": "spins opposed in half of the Mn–Np pairs at 3.56 Å, half of the Mn–Mn pairs at 7.25 Å and all at 7.29 Å", "energy_meV_per_magnetic_atom": -28}, {"order": "Mn opposed to Np (spins opposed in all of the Mn–Np pairs at 3.56 Å, none of the Mn–Mn pairs at 7.25 Å and none at 7.29 Å)", "energy_meV_per_magnetic_atom": -28}, {"order": "parallel spins", "energy_meV_per_magnetic_atom": 0}]}, "ground_state": {"method": "r²SCAN+U+rVV10", "program": "dft", "energy_above_hull_meV_per_atom": 15}, "notes_on_the_results": {"notes": ["By their coarse meshes of k-points, the list's energies can be several meV off.", "The crystal's relaxation began in space group C2/m with 8 atoms in the primitive cell, and ended within 0.03 Å of the higher symmetry of space group P-31m.", "Spins are parallel out to 7.13 Å, and opposed in 2/3 of the Mn–Mn pairs at 7.26 Å and in 2/3 of the Np–Np pairs at 7.26 Å. The spins form alternating (010) layers, 6.3 Å apart.", "This is the lowest state found from 14 collinear starts. The list's distances and energies, per Mn or Np atom, are from rougher runs with fewer k-points, on the structure relaxed from parallel spins. With the two compared states relaxed and with the full k-points, this state lies 82 meV per Mn or Np atom below parallel spins. The list leaves out further states, from −28 up."]}}